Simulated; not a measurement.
{"formula": "Np2Be4AlSi3", "space_group": "P-4m2", "property": "plasma frequency and Fermi velocity", "method": {"name": "r²SCAN", "program": "The DFT code and BoltzTraP2 26.3.1", "known_error": "In our tests on 28 metals, its plasma frequencies missed the measured ones by 13% in the median and were mostly too high, most of all in the magnets Fe and FeSn, at 1.7 and 2.6 times the measured."}, "notes": ["BoltzTraP2 interpolated the bands from 900 irreducible k-points. The sums over the Fermi surface are at 300 K, without spin–orbit coupling. The plasma frequency is Drude's, unscreened. All electrons are taken to have one mean free path λ, which isn't calculated. Correlations that make electrons heavier are left out.", "In reality an actinide's 5f bands are much changed by spin–orbit coupling and by correlation, which are left out, so these figures are only a rough guide wherever those bands reach the Fermi level.", "These are the figures of the magnetic order that is given, and can change much with that order.", "The remaining notes are on the crystal's structure and ground state.", "A partly filled 5f shell has several states in r²SCAN, and a calculation can end in one that is up to 0.1 eV per atom above the lowest, with another gap and another ranking of the magnetic orders. In our tests, r²SCAN's volumes for metals with moments on uranium, plutonium or americium ran from 6% too small to 15% too large.", "The ground state's moments on neptunium are the spins alone, without the orbital moments that spin–orbit coupling brings. The real moments on neptunium, and their order, may be quite different, and in many such metals they vanish.", "DFT can miss strong correlation in the 5f bands of neptunium, so the real states at the Fermi level may be quite different.", "r²SCAN can give a metal moments that are too large, or that the real one lacks, and can choose the wrong order."], "structure": {"cell": {"a": 3.915, "c": 9.585}, "sites": [["Np", "2g", 0, 0.5, 0.2448], ["Be", "1a", 0, 0, 0], ["Be", "1b", 0.5, 0.5, 0], ["Be", "2g", 0, 0.5, 0.638], ["Al", "1c", 0.5, 0.5, 0.5], ["Si", "1d", 0, 0, 0.5], ["Si", "2g", 0, 0.5, 0.8711]], "relaxed_in": "r²SCAN", "starting_structure": "a calculated one from the Alexandria database"}, "values": {"plasma_frequency_eV": 3.56, "rms_fermi_velocity_1e5_m_per_s": 4.94, "resistivity_times_mean_free_path_1e-16_ohm_m2": 20.7, "lowest_plasma_frequency_eV": 2.56, "highest_plasma_frequency_eV": 3.97, "resistivity_times_mean_free_path_along_best_axis_1e-16_ohm_m2": 16.9, "resistivity_times_mean_free_path_along_worst_axis_1e-16_ohm_m2": 37.8, "spin_polarisation_of_current_percent": -19}, "ground_state": {"method": "r²SCAN", "program": "dft", "energy_above_hull_meV_per_atom": 4, "magnetic_order": "ferromagnetic"}, "notes_on_the_results": {"notes": ["The plasma frequency is 3.97 eV in the ab plane and 2.56 along c, with a root mean square of 3.56.", "The resistivity times λ is 16.9 × 10⁻¹⁶ Ω m² in the ab plane and 37.8 along c, with a harmonic mean of 20.7.", "The mean plasma frequency is 2.27 eV for the majority spin and 2.74 eV for the minority spin, which add in squares. In these sums the two spins have 0.18 and 0.12 states per eV and atom, with root-mean-square velocities of 4.06 and 6.02 × 10⁵ m/s. With one relaxation time, the current's spin polarisation is 19%, in favour of the minority spin."]}, "run_times": {"this_property": ["r²SCAN single point with band energies, 8 runs (10 atoms, 600 k-points, spin-polarised): from 43 s (bands at 147 k-points) to 90 s (bands at 450 k-points) on 16 vCPUs (Intel Xeon), summing to 9.0 min.", "BoltzTraP2, band interpolation and Boltzmann transport, 4 runs (10 atoms): from 5 s (13 bands, 60 irreducible k-points) to 12 s (16 bands, 900 irreducible k-points) on 4 vCPUs (AMD EPYC), summing to 31 s.", "Together these used 2.4 vCPU-hours."]}}